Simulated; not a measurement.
{"formula": "KLaS2", "space_group": "R-3m", "property": "point defect", "of": {"defect": "K vacancy"}, "method": {"name": "r²SCAN+rVV10 supercell at one k-point, searched from several starting structures in PBEsol, corrected for its size, and set against HSE06's band edges", "program": "VASP 6.6.1, with our DFT code for the band edges and the permittivity, and pydefect 0.10.1 for the correction", "known_error": "This sort of defect wasn't checked systematically, but donors' levels deeper than 0.1 eV were 0.4 eV from measured ones on average, and anion vacancies' 0.6 eV, and localised holes were up to 0.8 eV too deep; formation energies were 0.5 eV off for Schottky and Frenkel pairs, nearly all in halides, and a like calculation of neutral oxygen vacancies was 0.8 eV off."}, "notes": ["Charges from +3 to −1 were calculated, in a supercell of 48 atoms whose images lie 11.5 Å apart. There, at one mean-value k-point, away from Γ, VASP relaxed 16 defect structures with PBEsol, and then, with r²SCAN+rVV10, the best at each charge that the defect held. A relaxation stops, often at its first step in the second functional, once it is predicted to gain under 4 meV more in the first or 8 meV in the second, and that gain is counted. One that runs out of steps may have up to 50 meV left. The size correction (after Kumagai and Oba) uses a static permittivity of 7.2 to 13.9 by axis.", "The remaining notes are on the crystal's structure and ground state.", "The gap in r²SCAN+rVV10 is typically 20 to 30% too narrow, by our tests."], "caution": "Some of these results are doubtful; see the notes after them.", "values": {"host_band_gap_eV": 3.49, "stable_charges": [3, 1, 0, -1], "further_charges_may_be_stable": true, "transition_levels": [{"charges": "+3/+1", "above_valence_band_eV": 0.49, "below_conduction_band_eV": 3.0}, {"charges": "+1/0", "above_valence_band_eV": 0.5, "below_conduction_band_eV": 2.99}, {"charges": "0/-1", "above_valence_band_eV": 0.58, "below_conduction_band_eV": 2.91, "kind": "hole localised at the defect"}], "formation_energy_with_fermi_level_at_valence_band_top_eV": {"+3": 0.54, "+1": 1.52, "0": 2.02, "-1": 2.59}, "formation_energy_with_fermi_level_in_mid_gap_eV": 0.85, "growth_for_these_energies": {"favours_the_defect": "most", "chemical_potentials_from_elements_at_0_K_eV": {"K": -2.27}, "in_equilibrium_with": ["solid LaS₂ from the Materials Project"]}, "opposite_growth": {"chemical_potentials_from_elements_at_0_K_eV": {"K": 0.0}, "in_equilibrium_with": ["elemental K"], "adds_to_formation_energy_eV": 2.27}, "unpaired_electrons": {"+3": 0, "+1": 0, "0": 1, "-1": 0}, "capture_of_a_carrier": {"charge_before": 0, "captures": "electron", "zero_phonon_line_eV": 2.91, "relaxation_energy_eV": 0.54, "mean_phonon_energy_meV": 23, "huang_rhys_factor": 23.0, "classical_barrier_to_nonradiative_capture_eV": 2.6, "emission_peak_if_radiative_eV": 2.37, "emission_width_at_300_K_eV": 0.41}}, "structure": {"cell": {"a": 4.273, "c": 21.747}, "sites": [["K", "3a", 0, 0, 0], ["La", "3b", 0, 0, 0.5], ["S", "6c", 0, 0, 0.2374]], "relaxed_in": "r²SCAN+rVV10", "starting_structure": "a measured one from the Crystallography Open Database"}, "ground_state": {"method": "r²SCAN+rVV10", "program": "our DFT code", "energy_above_hull_meV_per_atom": 0, "magnetic_order": "none"}, "notes_on_the_results": {"notes": ["Aligned by the mean electrostatic potential, HSE06's valence-band top lies 0.34 eV below r²SCAN+rVV10's, and its conduction-band bottom 0.20 eV above r²SCAN+rVV10's, whose gap is 2.95 eV with the supercell's settings. Unless it is said below, a deep level stays put while those edges move, so its depth changes by that edge's shift.", "The level (+3/+1) is where those two charges cross, but the charge +2 may be stable between them, since its electron might trap itself in so polar a crystal, and no distortion that would trap it was calculated. The charge of +1 may not be stable at all, since the state at a charge of +2 may lie lower. At the level (0/−1) the hole is localised on a single S (one with 2 K and 3 La neighbours). Its energy is taken from the orbital that it empties, in the distorted cell with that orbital filled, since r²SCAN would spread it out, and moves with the valence-band top from r²SCAN to HSE06.", "At a charge of −1, its 6 nearest S (at first 3.23 Å away) move about 0.1 Å outwards. At a charge of +1, one S atom nearby moves 1.2 Å towards the site, and then has 1 S at 2.10 Å, while one other S atom moves 1.2 Å towards the site. At a charge of +3, one S atom nearby moves 2.5 Å towards the site, and then has 2 S at 2.09 Å. At a charge of 0 the defect has the localised hole. 49% of its orbital is on one S, with 19% on another S nearby. The first S's 3 bonds to La, of 2.86 Å, lengthen by between 0.07 and 0.13 Å, and its 2 bonds to K, of 3.21 Å, lengthen by between 0.03 and 0.12 Å.", "At a charge of 0 the defect can capture an electron from the conduction-band bottom, which frees 2.91 eV. The atoms then move, by 3.1 amu^½ Å in mass-weighted distance, and give 0.54 eV to phonons, so the emission peaks at 2.37 eV. Of that relaxation, 0.22 eV is the correction for the cell's size, mostly for the ions' polarisation beyond it. The motion and its forces are only those within the cell. By the forces that set off that motion, the phonons' mean energy is 23 meV, and so the Huang–Rhys factor is 23. That makes the band 0.26 eV wide at half its height in the cold, and 0.41 eV at 300 K. The two states' parabolas cross 2.6 eV up, which is the classical barrier to capture without light. Any error in HSE06's gap passes into these energies. Stiff modes rule the phonons' mean energy, so the Huang–Rhys factor is a lower bound. In our tests in GaN, this method's emission peaks were 0.15 to 0.9 eV too low.", "Much of the conduction-band bottom lies on La, whose 4f levels r²SCAN+rVV10 misplaces, so the defect's levels are less sure than usual.", "These further numbers aren't settled. A state at a charge of +2 isn't counted, since this method can't put a further, loosely held hole on the same footing as the trapped first one. If it is counted, then by r²SCAN+rVV10's own states, at +3, +2, +1 and −1, without the trapped one, the metastable (+3/+2) lies 0.92 eV above the valence-band top.", "With the Fermi level at the valence-band top, La on K's site and a distant vacancy of La together cost 2.0 eV less, so there this vacancy may turn into such a pair. By this method a hole also traps itself in the perfect crystal, by 0.17 eV, so no more than the rest of its depth binds it to the defect.", "With the Fermi level less than 0.90 eV below the conduction-band bottom its energy is below zero, so it would form until it had pushed the Fermi level back.", "The charge 0 is stable by only 0.04 eV, which is within this method's error, so it may not be stable at all. Only the nearest neighbours are listed, so longer bonds may be left out. HSE06 often makes so wide a gap too narrow, by a few tenths of an eV or, in the widest, by over 2 eV, so levels may lie further from one edge or both than is given, and one just inside the true gap may be missed. The edges' error also passes into the formation energies of charged states, and of those with a shallow or localised carrier."]}, "run_times": {"this_property": ["Our DFT code, r²SCAN single point, 2 runs (4 atoms): 4 s (108 k-points) and 5 s (392 k-points) on 4 vCPUs (AMD EPYC).", "Our DFT code, r²SCAN single point with band energies, 2 runs (4 atoms, 108 k-points): 5 s (bands at 68 k-points) and 6 s (bands at 8 k-points) on 4 vCPUs (AMD EPYC).", "Our DFT code, HSE06 single point with band energies (4 atoms, 108 k-points, bands at 1 k-point): 20 s on 16 vCPUs (Intel Xeon).", "Our DFT code, r²SCAN single point with band energies (4 atoms, 196 k-points, bands at 4 k-points): 5 s on 4 vCPUs (Intel Xeon).", "Our DFT code, r²SCAN DFPT Γ-point phonons, permittivity and Born charges with their ground state (4 atoms, 108 k-points, further k-points of its own for the field's response): 33 s on 4 vCPUs (Intel Xeon).", "pydefect, finite-size charge corrections, 21 runs: 2 to 3 s each on 4 vCPUs (AMD EPYC), summing to 52 s.", "Its runs, timed or not, include those on the perfect crystal, and any on an element, but not those behind its hull of competing phases."]}}